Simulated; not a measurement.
{"formula": "LuCoO3", "space_group": "Pnma", "property": "refractive index and optical absorption", "method": {"name": "r²SCAN+U by independent particles, moved to HSE06's gap, without excitons, local fields, phonons or spin–orbit coupling", "program": "dft"}, "notes": ["r²SCAN puts lutetium's filled 4f level too high, so it may form the valence top here or mix into it, where a real crystal's doesn't.", "The onsets share the error of HSE06's gap. In our tests on eight compounds of Cr, Fe, Co or Ni without moments, HSE06's gap was always wider than the measured one, by 0.5 to 2.3 eV, about as much as it lay above plain r²SCAN's.", "The remaining notes are on the crystal's structure and ground state.", "A real form can lie above another if it is made at high pressure or temperature. DFT can also misrank two forms, as r²SCAN puts rutile above anatase, and hcp Co above bcc.", "In a compound of low-spin Fe, Co or Ni without moments, the gap in r²SCAN+U can be too wide as well as too narrow."], "caution": "Some of these results are doubtful; see the notes after them.", "structure": {"cell": {"a": 5.397, "b": 7.287, "c": 5.059}, "sites": [["Lu", "4c", 0.0752, 0.25, 0.4783], ["Co", "4a", 0, 0, 0], ["O", "4c", 0.4664, 0.25, 0.6087], ["O", "8d", 0.1966, 0.5538, 0.6899]], "relaxed_in": "r²SCAN+U (U = 2.3 eV on Co)", "starting_structure": "a measured one from the Crystallography Open Database"}, "values": {"refractive_index_at_long_wavelengths": 2.36, "electronic_permittivity": 5.55, "refractive_index_at_589_nm": 2.47, "refractive_index_at_589_nm_by_polarisation": {"along a": 2.51, "along b": 2.46, "along c": 2.45}, "birefringence_at_long_wavelengths": 0.047, "birefringence_at_589_nm": 0.061, "abbe_number": 14, "onset_of_direct_absorption_at_1_per_μm_eV": 3.36, "onset_above_band_gap_eV": 0.14, "onset_of_direct_absorption_at_10_per_μm_eV": 3.57, "direct_absorption_at_589_nm_per_μm": 0, "efficiency_of_an_ideal_solar_cell_0.5_μm_thick_by_direct_absorption_percent": 1.9}, "ground_state": {"method": "r²SCAN+U", "program": "dft", "energy_above_hull_meV_per_atom": 24, "magnetic_order": "none"}, "notes_on_the_results": {"notes": ["The shift to HSE06's gap, of 1.30 eV, is probably set by d or f levels. It would then be false for the other transitions, and this spectrum far from the real one.", "Every transition is moved up by 1.30 eV, which makes the least direct gap 3.28 eV, as in HSE06. The band gap in HSE06 is 3.23 eV, and without phonons nothing is absorbed between the two.", "The transition across r²SCAN+U's least direct gap, at Γ, is forbidden or nearly so: its Kane energy 2|p|²/m is under 0.01 eV. No transition at that point up to 3.0 eV higher has a mean Kane energy of 1 eV.", "Some polarisation reaches 1 per μm at 3.32 eV, and at 3.40 eV all of them do, a spread of 0.08 eV. By axis, it is first reached at 3.40 eV along a, 3.37 eV along b and 3.32 eV along c.", "Up to 10 eV, the mean ε₂, smoothed by 0.1 eV, has peaks of 5.7 at 4.3 eV and 4.0 at 7.5 eV.", "If this gap lies between the filled and the empty d levels of Co, HSE06 may overstate it, since in pyrite it sets such levels over 1 eV farther apart than GW does (Zhang and Jiang, 2021, Front. Chem. 9, 747972). The onsets would then be too high, and the index too low.", "The remaining notes are on the crystal's structure and ground state.", "The crystal lies 24 meV per atom above another structure of this formula, one from our own calculations in space group P2_1/m."], "on_the_method": {"known_error": "In our test on pyrite, in which so large a shift was set by d levels, this method put the edge of absorption over 1 eV too high."}}, "run_times": {"this_property": ["HSE06 single point with band energies (20 atoms, 54 k-points, bands at 11 k-points): 48 s on 16 vCPUs (AMD EPYC).", "r²SCAN+U single point with independent-particle optics (20 atoms, 200 k-points, 100-point k-mesh for the optics, 209 bands, k·p interpolation between the k-points): 3.9 min on 4 vCPUs (Intel Xeon).", "r²SCAN+U single point with independent-particle optics (20 atoms, 200 k-points, 1 k-point for the optics, 67 empty bands): 1.8 min on 4 vCPUs (Intel Xeon).", "Together these used 35 vCPU-minutes."]}}